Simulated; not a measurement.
{"formula": "V2W3Cr4", "space_group": "P-3m1", "property": "magnetic ground state among collinear orders", "method": {"name": "r²SCAN", "program": "dft", "known_error": "On metals of V to Ni other than oxides and halides in our tests, it told rightly whether a magnet has a net moment or is an antiferromagnet in 82 of 96, made strong magnets' net moments 14% too large on average, and gave moments to 13 of 22 that have no magnetic order. Its competing phases and elements may have used any of our builds. Put on one zero, their energies agreed within 0.13 meV per atom in nine of ten, but about one magnetic run in fifty ended in another state."}, "notes": ["The moments are spins alone, and a site's is that within a sphere whose radius is about 0.4 of its atom's shortest bond.", "A label such as W1 counts that element's sites, in the structure's order.", "The values with spin–orbit coupling rest on a further run, with no atom moved and the spins started along c. All the others leave it out.", "r²SCAN puts the magnetic metals Cr, Fe and Co too low in energy beside many of their compounds, so one that has been made can seem unstable, most of all where that element is among its competing phases.", "Plain r²SCAN's moments in the antiferromagnetic metals that we tested were about right where the measured ones are large, but 1 to 2 μB too high where those are about 2 μB or less. Plain r²SCAN also gives moments, small or large, to many metals that have no magnetic order."], "caution": "Some of these results are doubtful; see the notes after them.", "structure": {"cell": {"a": 4.234, "c": 7.819}, "sites": [["V", "2d", "1/3", "2/3", 0.2152], ["W", "1a", 0, 0, 0], ["W", "2d", "1/3", "2/3", 0.563], ["Cr", "2c", 0, 0, 0.332], ["Cr", "2d", "1/3", "2/3", 0.8902]], "relaxed_in": "r²SCAN", "starting_structure": "a calculated one from the Alexandria database"}, "values": {"magnetic_order": "antiferromagnetic", "kind_of_order_is_decided_in_this_method": true, "net_moment_μB_per_formula_unit": 0.0, "site_moments_μB": {"V": [0.87, -0.87], "W1": [0.32, -0.32], "W2": [0.26, -0.26], "Cr1": [1.07, -1.07], "Cr2": [0.87, -0.87]}, "with_spin_orbit": {"sizes_of_spin_moments_μB": {"V": 0.86, "W": 0.27, "Cr": {"from": 0.85, "to": 1.06}}}, "without_it_on_the_same_k_points": {"sizes_of_spin_moments_μB": {"V": 0.86, "W": 0.28, "Cr": {"from": 0.86, "to": 1.07}}}, "list_of_orders": [{"order": "the ground state's order (spins opposed in all of the Cr2–V pairs at 2.53 Å and all of the Cr1–Cr1 pairs at 2.61 Å)", "energy_meV_per_magnetic_atom": -3.7}, {"order": "Cr opposed to V (spins opposed in all of the Cr2–V pairs at 2.53 Å and none of the Cr1–Cr1 pairs at 2.61 Å) (0.7 μB on V and 0.4 to 0.7 μB on Cr)", "energy_meV_per_magnetic_atom": 0}, {"order": "no moments", "energy_meV_per_magnetic_atom": 4.6}]}, "ground_state": {"method": "r²SCAN", "program": "dft", "energy_above_hull_meV_per_atom": 119}, "notes_on_the_results": {"notes": ["By their coarse meshes of k-points, the list's energies can be several meV off.", "Spins are opposed in all of the Cr2–V pairs at 2.54 Å and in all at 2.58 Å.", "This is the lowest state found from 48 collinear starts. The list's distances and energies, per V or Cr atom, are from rougher runs with fewer k-points, on the structure relaxed from parallel spins. With the two compared states relaxed and with the full k-points, this state lies 3.6 meV per V or Cr atom below the state that parallel spins led to. Some spins of a parallel start turned over by themselves, so there is no relaxed parallel state to compare with."]}}